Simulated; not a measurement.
{"material": "amorphous Si₆₁B₂₀Ge₁₉ oxide", "family": "silicate glasses and oxynitrides", "design": {"base": "Si", "second": "Ge", "second_percent": 19, "third": "B", "third_percent": 20, "fourth": null, "fourth_percent": 0, "nitrogen": 0}, "nominal_atomic_percent": {"B": 6.9, "Ge": 6.55, "O": 65.52, "Si": 21.03}, "method": "One cell of this glass, which learned potentials quenched from the melt and DFT then relaxed. One cell's values scatter about the glass's. Springs kept the hot anions from pairing. So fast a quench leaves more disorder than a real glass has, and the composition may really crystallise or unmix. VASP then calculated the cells in r²SCAN+rVV10 at one k-point, without spin. A cell counts as relaxed if no force is over 0.15 eV/Å. A learned potential proposes how the ions follow a strain or a field, and directions in which it slides are pinned. That can leave one cell's modulus a fifth too high. The moduli are Voigt's averages, an upper bound. Neighbours are counted within 1.32 times the cation's usual distance to its three nearest anions, and their means are over the cations. The mean bond length averages each kind of bond's median. The formation energy is from the elements' crystals and molecules, whose runs had their own cutoff and k-meshes, with no correction. The electrons' responses are plain r²SCAN's. The spectrum is of independent electrons on a finer mesh, with the empty bands raised by HSE06's shift. Tauc's line is fitted where α is 30,000 to 100,000 per cm, and no gap is given where it ends well below the cells' lowest transitions. The index is at 633 nm, from ε∞ in a finite field, with that spectrum's dispersion.", "check_against_measurements": {"summary": "Against measurements on dense films and bulk glasses of oxides and oxynitrides, this method's mean error, and its root-mean-square error in a change, were: density 1% low and 5% (45 cases); Young's modulus 18% low and 21% (29 cases); index 1% high and 3% (34 cases); dielectric constant κ 3% low and 37% (76 cases); Tauc gap 13% low and 23% (31 cases, and 1 with no value). Over amorphous materials of all sorts, they were 1% high and 2% for 50 bond lengths, and 1% high and 13% for 53 coordination numbers. No formation energy or thermal conductivity was compared.", "properties": {"density": {"bar": "met", "least_change_taken_as_resolved": "12%"}, "Young's modulus": {"bar": "missed, with an error in a change of 21% (23% among films), against a bar of 11% and 64% for predicting no change", "least_change_taken_as_resolved": "26%"}, "refractive index": {"bar": "missed, with an error in a change of 4.1% among films, against a bar of 3.5% and 19% for predicting no change", "least_change_taken_as_resolved": "7%"}, "dielectric constant κ": {"bar": "missed, with an error in a change of 37% (45% among films), against a bar of 15% and 90% for predicting no change", "least_change_taken_as_resolved": "57%"}, "Tauc gap": {"bar": "missed, with an error in a change of 23%, against a bar of 9% and 39% for predicting no change", "least_change_taken_as_resolved": "26%"}, "mean bond length": {"bar": "missed, with an error in a change of 2.7% among films, against a bar of 2% and 22% for predicting no change", "least_change_taken_as_resolved": "4%"}, "mean coordination number": {"bar": "missed, with an error in a change of 13% (15% among films), against a bar of 10% and 69% for predicting no change", "least_change_taken_as_resolved": "17%"}}}, "atoms_in_the_cell": {"B": 8, "Ge": 6, "O": 66, "Si": 21}, "density_g_per_cm3": 2.446, "youngs_modulus_gpa": 47.043, "mean_coordination": 3.771, "mean_bond_length_angstrom": 1.598, "formation_energy_ev_per_atom": -2.645, "bulk_modulus_gpa": 31.243, "shear_modulus_gpa": 18.832, "failures": [], "structure_from_the_learned_potential": {"cubic_cell_side_angstrom": 11.435, "positions_angstrom": {"B": [[4.502, 10.378, 2.629], [0.427, 9.17, 5.391], [7.078, 4.447, 5.631], [10.993, 7.258, 9.923], [9.505, 2.276, 6.772], [8.04, 4.972, 4.164], [8.301, 9.824, 7.658], [2.351, 5.707, 8.085]], "Ge": [[5.722, 2.479, 7.077], [8.855, 2.987, 9.488], [0.876, 7.203, 6.253], [4.849, 7.581, 10.028], [4.834, 8.591, 4.738], [4.349, 9.69, 7.825]], "O": [[7.739, 8.753, 8.313], [6.367, 1.282, 6.019], [7.023, 5.631, 4.874], [1.044, 4.596, 11.378], [8.706, 1.294, 9.954], [3.954, 9.738, 3.724], [4.701, 5.597, 2.374], [10.125, 0.04, 3.006], [5.501, 10.787, 8.55], [7.795, 4.36, 9.878], [10.934, 8.323, 6.015], [8.705, 0.224, 0.908], [10.391, 3.401, 10.21], [4.035, 0.815, 10.229], [1.189, 0.962, 6.758], [3.719, 4.498, 0.184], [3.783, 8.423, 8.932], [1.447, 6.713, 7.818], [10.757, 2.774, 6.565], [8.113, 3.788, 4.928], [11.268, 4.313, 3.18], [1.604, 9.813, 0.518], [4.943, 8.861, 6.445], [0.132, 7.799, 11.048], [8.337, 9.945, 10.501], [0.672, 5.792, 5.268], [1.748, 3.268, 5.637], [6.29, 5.422, 0.321], [4.123, 7.029, 4.533], [0.27, 1.519, 4.401], [4.031, 2.646, 6.703], [8.714, 5.346, 3.072], [2.233, 5.736, 3.151], [9.044, 1.212, 6.041], [0.69, 10.014, 7.828], [10.516, 9.623, 1.219], [5.907, 1.984, 8.739], [10.762, 5.926, 9.849], [1.653, 0.52, 9.265], [3.702, 10.902, 1.667], [1.985, 0.989, 0.401], [1.694, 8.566, 5.407], [7.562, 11.242, 4.293], [5.842, 10.524, 2.448], [2.44, 2.886, 9.999], [5.777, 6.208, 9.357], [6.487, 0.376, 10.779], [10.614, 8.04, 8.865], [10.036, 5.049, 0.837], [3.923, 4.432, 4.693], [8.009, 7.077, 10.384], [11.105, 6.639, 2.838], [3.002, 5.065, 7.087], [3.107, 10.777, 7.323], [6.507, 8.708, 4.22], [11.087, 10.238, 10.188], [0.122, 10.353, 4.86], [4.184, 7.046, 0.122], [6.344, 4.082, 6.689], [1.314, 11.297, 2.693], [6.05, 8.778, 10.437], [7.591, 10.481, 6.721], [8.723, 2.854, 7.753], [2.594, 5.445, 9.405], [9.549, 10.293, 7.967], [8.298, 9.569, 2.482]], "Si": [[3.192, 3.856, 6.027], [8.075, 0.102, 10.873], [4.731, 5.632, 0.763], [5.468, 0.624, 9.557], [3.77, 5.71, 3.692], [2.519, 1.318, 10.349], [10.926, 4.745, 10.944], [0.621, 2.137, 5.832], [7.036, 5.723, 10.325], [7.682, 0.367, 5.79], [10.193, 5.319, 2.412], [7.048, 9.995, 3.398], [10.822, 9.645, 8.704], [2.143, 11.106, 1.343], [9.411, 10.578, 1.887], [0.13, 9.371, 0.039], [0.713, 5.633, 3.656], [7.579, 8.615, 9.928], [0.114, 0.075, 3.735], [2.458, 4.37, 10.615], [1.669, 11.301, 7.8]]}}, "structure_relaxed_by_dft": {"cubic_cell_side_angstrom": 11.375, "positions_angstrom": {"B": [[4.501, 10.294, 2.58], [0.459, 9.159, 5.384], [7.028, 4.479, 5.644], [10.941, 7.208, 9.841], [9.413, 2.267, 6.677], [7.986, 4.981, 4.165], [8.216, 9.77, 7.586], [2.361, 5.727, 8.069]], "Ge": [[5.716, 2.494, 7.086], [8.789, 2.927, 9.416], [0.877, 7.165, 6.209], [4.787, 7.522, 9.988], [4.802, 8.533, 4.726], [4.311, 9.65, 7.799]], "O": [[7.651, 8.701, 8.242], [6.317, 1.316, 5.978], [6.918, 5.621, 4.825], [1.028, 4.557, 11.32], [8.677, 1.237, 9.896], [3.95, 9.695, 3.701], [4.726, 5.542, 2.393], [10.079, 0.028, 3.032], [5.482, 10.736, 8.509], [7.734, 4.302, 9.793], [10.88, 8.289, 5.956], [8.676, 0.183, 0.927], [10.334, 3.349, 10.12], [4.011, 0.82, 10.178], [1.145, 1.005, 6.751], [3.698, 4.447, 0.215], [3.717, 8.381, 8.901], [1.413, 6.691, 7.794], [10.654, 2.804, 6.499], [8.115, 3.838, 4.994], [11.197, 4.268, 3.147], [1.64, 9.789, 0.47], [4.904, 8.794, 6.434], [0.173, 7.748, 10.954], [8.302, 9.85, 10.447], [0.677, 5.768, 5.211], [1.738, 3.313, 5.677], [6.265, 5.366, 0.316], [4.061, 6.986, 4.526], [0.315, 1.57, 4.361], [4.012, 2.652, 6.754], [8.655, 5.33, 3.064], [2.243, 5.652, 3.11], [8.982, 1.207, 5.922], [0.673, 9.964, 7.762], [10.517, 9.558, 1.224], [5.928, 1.981, 8.741], [10.698, 5.875, 9.773], [1.623, 0.509, 9.235], [3.705, 10.883, 1.654], [1.974, 1.042, 0.412], [1.726, 8.537, 5.411], [7.438, 11.19, 4.213], [5.841, 10.339, 2.342], [2.431, 2.896, 9.895], [5.707, 6.147, 9.299], [6.456, 0.348, 10.765], [10.529, 7.993, 8.796], [9.944, 4.994, 0.81], [3.934, 4.386, 4.698], [7.962, 7.009, 10.297], [11.057, 6.596, 2.776], [3.039, 5.115, 7.067], [3.09, 10.757, 7.279], [6.481, 8.617, 4.219], [11.012, 10.184, 10.124], [0.186, 10.364, 4.888], [4.15, 6.994, 0.159], [6.297, 4.115, 6.705], [1.311, 11.235, 2.669], [6.0, 8.714, 10.388], [7.517, 10.43, 6.639], [8.613, 2.773, 7.687], [2.61, 5.469, 9.39], [9.464, 10.243, 7.905], [8.316, 9.448, 2.508]], "Si": [[3.199, 3.865, 6.051], [8.043, 0.061, 10.831], [4.719, 5.58, 0.785], [5.453, 0.619, 9.536], [3.77, 5.651, 3.689], [2.498, 1.337, 10.287], [10.853, 4.694, 10.867], [0.61, 2.182, 5.811], [6.984, 5.664, 10.247], [7.607, 0.373, 5.708], [10.122, 5.279, 2.381], [7.021, 9.878, 3.358], [10.739, 9.598, 8.637], [2.15, 11.079, 1.323], [9.399, 10.487, 1.906], [0.165, 9.318, 0.018], [0.719, 5.586, 3.601], [7.523, 8.543, 9.858], [0.141, 0.11, 3.734], [2.451, 4.359, 10.566], [1.642, 11.261, 7.757]]}}, "run_times": ["melt and quench on the learned potential PET-MAD-S 1.6 (with VASP's single points, to correct its pressure), 6 runs (99 to 101 atoms): 4,199 to 6,464 s each on 4 vCPUs (AMD EPYC, Intel Xeon).", "r²SCAN+rVV10 relaxation in VASP, 6 runs (99 to 101 atoms): 547 to 1,385 s each on 16 vCPUs (AMD EPYC, Intel Xeon).", "r²SCAN response to a field in VASP, 4 runs (99 to 101 atoms): 938 to 2,203 s each on 16 vCPUs (AMD EPYC, Intel Xeon).", "r²SCAN response to a field in VASP (again, by damped steps, as the Born charges had missed their sum rule), 3 runs (99 to 101 atoms): 1,450 to 3,443 s each on 16 vCPUs (AMD EPYC, Intel Xeon).", "r²SCAN+rVV10 force constants in VASP, 4 runs (99 to 101 atoms): 1,086 to 1,916 s each on 16 vCPUs (AMD EPYC).", "r²SCAN+rVV10 elastic constants in VASP, 6 runs (99 to 101 atoms): 1,803 to 2,702 s each on 16 vCPUs (AMD EPYC).", "HSE06 levels in VASP, 4 runs (99 to 101 atoms): 150 to 242 s each on 16 vCPUs (AMD EPYC, Intel Xeon).", "r²SCAN optical spectrum in VASP, 4 runs (99 to 101 atoms): 560 to 832 s each on 16 vCPUs (AMD EPYC)."]}